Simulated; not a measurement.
{"formula": "Rb3Zn2F8", "space_group": "R-3m", "property": "band gap", "method": {"name": "HSE06, without phonons or spin–orbit coupling", "program": "dft", "known_error": "In our tests HSE06 and r²SCAN disagreed on which magnets are half-metals, as on Co₂MnSi and Co₂FeSi, and we have no test of one spin's gap against measurement."}, "notes": ["HSE06 exaggerates a metal's splitting of the spins, and can make a half-metal of one that really has no such gap, or no moments.", "The calculation keeps the crystal's symmetry, so it could miss a gap that needs orbitals or charges to order, or atoms to pair.", "The remaining notes are on the crystal's structure and ground state.", "Without a U, r²SCAN can turn an insulating oxide or halide with moments into a metal.", "r²SCAN can give a metal moments that are too large, or that the real one lacks, and can choose the wrong order."], "caution": "The crystal's structure or ground state is in some doubt; see the notes after the results.", "structure": {"cell": {"a": 5.945, "c": 22.708}, "sites": [["Rb", "3a", 0, 0, 0], ["Rb", "6c", 0, 0, 0.2025], ["Zn", "6c", 0, 0, 0.4046], ["F", "6c", 0, 0, 0.3229], ["F", "18h", 0.1675, 0.8325, 0.5647]], "relaxed_in": "r²SCAN", "starting_structure": "a calculated one from the Alexandria database"}, "values": {"band_gap_eV": 0.0, "gap_of_one_spin_eV": 7.78, "sizes_of_the_largest_moments_within_atomic_spheres_μB": {"F": 0.12}}, "ground_state": {"method": "r²SCAN", "program": "dft", "energy_above_hull_meV_per_atom": 114, "band_gap_eV": 0.0, "magnetic_order": "ferromagnetic", "kind_of_order_is_decided_in_this_method": false}, "notes_on_the_results": {"notes": ["It is a half-metal in HSE06: the majority spin has a gap of 7.78 eV, with the Fermi level about 0.6 eV above the gap's lower edge.", "In r²SCAN it is a half-metal too.", "The remaining notes are on the crystal's structure and ground state.", "The magnetic order is undecided, since a rougher run with opposed spins, which are slight within the atomic spheres, ended near or below parallel spins and wasn't followed up."]}, "run_times": {"this_property": ["HSE06 single point with band energies (13 atoms, 108 k-points, bands at 4 k-points, spin-polarised): 37 s on 16 vCPUs (AMD EPYC)."]}}